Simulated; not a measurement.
{"formula": "NaBe2InF8", "space_group": "C2/m", "property": "orbital make-up of the electronic states", "method": {"name": "r²SCAN, with Löwdin's projections of the states", "program": "our DFT code", "known_error": "In our tests on 61 crystals, our DFT code and VASP agreed within 0.05 eV on a centre and 1 point on a share nine times in ten, but another choice of orbitals often changes a share by 10 to 60% of itself, and typically moves a centre by 0.1 eV, or by 0.3 for an early metal's d and 0.7 for a metal's p."}, "notes": ["Our DFT code projects the states on free atoms' orbitals, made orthogonal by Löwdin's method, and our own script averages over energy, so counts and shares are approximate.", "A shell's centre is the mean energy of the middle 80% of its filled states, over all its element's atoms, and its marks are the means around their 10% and 90% points. Its count includes its share of the bonds, so a formally empty shell has one too.", "What a shell has below the lowest energy that is counted, as in the 2s bands of N, O and F, is left out, so its count can be short.", "Energies are from the valence-band top, and states are counted down to −12 eV, or −17 for In 5s. A shell may have gaps between its marks, so its centre is a mean and needn't be a level. Weight in a distant band can pull a mark far out, and the centre too.", "The shares of the highest filled and the lowest empty state are means over any states that are degenerate with them. Those within 0.3 eV can differ, since a flatter band nearby can outweigh that state.", "The rest of the states lies in shells that aren't named, such as most elements' outer s, or in no orbital, as between the atoms. At the lowest empty state it is so large that the named shells are a poor description. Most metals' empty p shells aren't projected on, so their neighbours' counts and shares take in part of that weight.", "These states are calculated without spin–orbit coupling, which would split In 5p.", "The remaining notes are on the crystal's structure and ground state.", "The gap of a halide in r²SCAN is typically 25 to 35% too narrow, by our tests."], "structure": {"cell": {"a": 8.006, "b": 5.399, "c": 7.144, "beta": 90.18}, "sites": [["Na", "2a", 0, 0, 0], ["Be", "4i", 0.3604, 0, 0.2667], ["In", "2c", 0, 0, 0.5], ["F", "4i", 0.2545, 0, 0.4533], ["F", "4i", 0.2622, 0, 0.0932], ["F", "8j", 0.0258, 0.2602, 0.715]], "relaxed_in": "r²SCAN", "starting_structure": "a calculated one from the Alexandria database"}, "values": {"filled_shells": {"In 5s": {"electrons_per_atom": 0.4, "centre_eV": -5.69, "lower_mark_eV": -5.9, "upper_mark_eV": -4.2}, "In 5p": {"electrons_per_atom": 0.5, "centre_eV": -4.0, "lower_mark_eV": -4.9, "upper_mark_eV": -2.5}, "F 2p": {"electrons_per_atom": 5.6, "centre_eV": -2.35, "lower_mark_eV": -4.5, "upper_mark_eV": -0.5}}, "shares_within_0.3_eV_of_the_valence_band_top_percent": {"F 2p": 98, "the rest": 2}, "shares_within_0.3_eV_of_the_conduction_band_bottom_percent": {"In 5s": 48, "F 2p": 14, "In 5p": 1, "the rest": 37}, "shares_of_the_highest_filled_state_percent": {"F 2p": 99, "the rest": 1}, "shares_of_the_lowest_empty_state_percent": {"In 5s": 47, "F 2p": 11, "the rest": 42}}, "ground_state": {"method": "r²SCAN", "program": "our DFT code", "energy_above_hull_meV_per_atom": 36, "magnetic_order": "none"}, "run_times": {"this_property": ["Our DFT code, r²SCAN single point with density of states (12 atoms, 144 k-points, 1,352-point k-mesh for the density of states): 26 s on 16 vCPUs (Intel Xeon)."]}}